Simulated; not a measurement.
{"formula": "CsMnScSe3", "space_group": "Cmcm", "property": "magnetic ordering temperature, exchange couplings and magnons", "method": {"name": "r²SCAN linear response, with a classical Monte Carlo", "program": "The DFT code and UppASD 6.0.2", "known_error": "On insulators it came within a fifth of the measured ordering temperature for 10 of 16 in our first test, but within a quarter for only 3 of 11 in a second, where it gave 0.5 to 5 times the measured one."}, "notes": ["The spins are turned slightly, with all the electrons free to relax, and the energy is mapped on E = −Σ J e·e over pairs of unit vectors, so a positive J favours parallel spins.", "The response is on a k-mesh of 45 points, with 252 empty bands and a smearing of 0.05 eV.", "The Curie–Weiss temperature is much rougher than an ordering temperature, and can have the wrong sign where couplings compete.", "A coupling's neighbours are the number of such pairs that an atom of its first site has, on average.", "With the same couplings, quantum spins S would have mean-field and Curie–Weiss temperatures (S + 1)/S times as large as these classical ones.", "For Cr, Mn, Fe and Ni, r²SCAN's couplings are about 1.1 to 1.7 times too strong (judging by Alaei et al., arXiv:2504.15764). Classical spins order too low, which partly hides that in the temperature.", "The remaining notes are on the crystal's structure and ground state.", "Without a U, the gap in r²SCAN+rVV10 of a compound with moments on an open d shell can be several times too narrow.", "r²SCAN+rVV10 can choose the wrong magnetic order, or give one to a crystal that really has none."], "caution": "Some of these results are doubtful; see the notes after them.", "values": {"neel_temperature_K": 148, "mean_field_temperature_K": 315, "curie_weiss_temperature_K": -391, "model_keeps_the_order": true, "magnon_bandwidth_meV": 38, "fastest_magnon_speed_km_per_s": 23, "mean_spins_with_what_they_induce_μB": {"Mn": 4.86}, "chief_couplings": [{"pair": "Mn–Mn", "distance_Å": 4.0, "neighbours": 2, "spins": "opposed", "J_meV": -25.5}, {"pair": "Mn–Mn", "distance_Å": 5.44, "neighbours": 2, "spins": "parallel", "J_meV": -5.4}, {"pair": "Mn–Mn", "distance_Å": 6.75, "neighbours": 4, "spins": "opposed", "J_meV": -10.0}, {"pair": "Mn–Mn", "distance_Å": 8.74, "neighbours": 4, "spins": "half opposed", "J_meV": -0.1}]}, "structure": {"cell": {"a": 4.002, "b": 15.861, "c": 10.575}, "sites": [["Cs", "4c", 0, 0.2581, 0.25], ["Mn", "4c", 0, 0.5398, 0.25], ["Sc", "4a", 0, 0, 0], ["Se", "4c", 0, 0.9457, 0.25], ["Se", "8f", 0, 0.3855, 0.5465]], "relaxed_in": "r²SCAN+rVV10", "starting_structure": "a calculated one, made by putting other elements into a structure from the Materials Project or the Crystallography Open Database and relaxing it with the learned potential PET-OMat"}, "ground_state": {"method": "r²SCAN+rVV10", "program": "dft", "energy_above_hull_meV_per_atom": 10, "magnetic_order": "antiferromagnetic"}, "notes_on_the_results": {"notes": ["In this calculation it is an insulator.", "All of one atom's couplings add up to: Mn +81.5 meV. In such a sum each counts as positive where it favours this order. The model fades them out between 7 and 14 Å, and each sum is of the faded ones, though the chief couplings are given whole. In the model, parallel spins lie 91 meV per spin above this order, with the structure held.", "In the model this order is stable against every small turn, so no spiral, canting or other order lies lower.", "In one direction its order has next to no stiffness, since its layers or chains are hardly coupled or since couplings cancel, and a lone layer or chain of such spins never quite orders. So the Monte Carlo's figure is only an estimate: the temperature at which the order spreads across the finite sample that was simulated, or across one of its layers. Whether and where the real crystal orders would depend on its anisotropy and on quantum fluctuations, which are left out.", "The magnons are from linear spin-wave theory without anisotropy. The long waves' speed in the slowest direction couldn't be settled."]}, "run_times": {"this_property": ["r²SCAN single point (24 atoms, 24 k-points, spin-polarised, light settings): 23 s on 16 vCPUs (Intel Xeon).", "r²SCAN single point with exchange couplings (24 atoms, 45 k-points, spin-polarised): 9.3 min on 32 vCPUs (Intel Xeon).", "UppASD, classical Heisenberg Monte Carlo temperature scan with the model's ground state and spin waves (4 spins and 140 couplings per cell, supercells of some thousands of spins): 37 s on 16 vCPUs (AMD EPYC).", "Together these used 5.2 vCPU-hours."]}}